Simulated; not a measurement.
{"formula": "SrY2S4", "space_group": "Cmcm", "property": "point defect", "of": {"defect": "V on Y's site"}, "method": {"name": "r²SCAN+rVV10 supercell at one k-point, searched from several starting structures in PBEsol, corrected for its size, and set against HSE06's band edges", "program": "VASP 6.6.1, with our DFT code for the band edges and the permittivity, and pydefect 0.10.1 for the correction", "known_error": "Twenty-nine levels of Ti to Cu, nearly all in tetrahedral semiconductors, were 0.2 eV from measured ones on average, but both in gaps of over 3.5 eV were 0.8 too high; formation energies were 0.5 eV off for Schottky and Frenkel pairs, nearly all in halides, and a like calculation of neutral oxygen vacancies was 0.8 eV off."}, "notes": ["Charges from +2 to −2 were calculated, in a supercell of 70 atoms whose images lie 11.8 Å apart. There, at one mean-value k-point, away from Γ, VASP relaxed 28 defect structures with PBEsol, and then, with r²SCAN+rVV10, the best at each charge that the defect held. A relaxation stops, often at its first step in the second functional, once it is predicted to gain under 4 meV more in the first or 8 meV in the second, and that gain is counted. One that runs out of steps may have up to 50 meV left. The size correction (after Kumagai and Oba) uses a static permittivity of 14 to 34 by axis.", "Only the nearest neighbours are listed, so longer bonds may be left out.", "The remaining notes are on the crystal's structure and ground state.", "The gap in r²SCAN+rVV10 is typically 20 to 30% too narrow, by our tests."], "caution": "Some of these results are doubtful; see the notes after them.", "structure": {"cell": {"a": 3.956, "b": 12.995, "c": 13.351}, "sites": [["Sr", "4c", 0, 0.1124, 0.25], ["Y", "8f", 0, 0.3657, 0.0692], ["S", "4a", 0, 0, 0], ["S", "4c", 0, 0.4491, 0.25], ["S", "8f", 0, 0.2701, 0.615]], "relaxed_in": "r²SCAN+rVV10", "starting_structure": "a calculated one from the Alexandria database"}, "values": {"stable_charges": null, "transition_levels": null, "formation_energy_with_fermi_level_at_valence_band_top_eV": null, "formation_energy_with_fermi_level_in_mid_gap_eV": null}, "ground_state": {"method": "r²SCAN+rVV10", "program": "our DFT code", "energy_above_hull_meV_per_atom": 15, "magnetic_order": "none"}, "notes_on_the_results": {"notes": ["The band edges are HSE06's, by our DFT code, 2.2 eV apart. Aligned by the mean electrostatic potential, HSE06's valence-band top lies 0.38 eV below r²SCAN+rVV10's, and its conduction-band bottom 0.16 eV above r²SCAN+rVV10's, whose gap is 1.70 eV with the supercell's settings. Unless it is said below, a deep level stays put while those edges move, so its depth changes by that edge's shift.", "The defect's levels aren't settled, since at a charge of −2 a run didn't finish or didn't settle.", "The study goes on without counting those runs of the defect, so none of the numbers below is settled. That leaves no calculated state at a charge of −2, though one there may be stable. It may lie far lower, so any formation energy below may be far too high, and any charge beyond those that were calculated is a guess. As the Fermi level rises through the gap, the defect's charge goes from +2 to +1, then 0, then −1. (+2/+1) lies 0.22 eV above the valence-band top and 2.02 eV below the conduction-band bottom. (+1/0) lies 0.74 eV above the valence-band top and 1.50 eV below the conduction-band bottom. (0/−1) lies 1.63 eV above the valence-band top and 0.61 eV below the conduction-band bottom.", "At a charge of +2, it has 5 S at 2.20 to 2.86 Å, where Y had 6 S at 2.65 to 2.79 Å (of which 1 S is now 3.14 Å away), and lies 0.4 Å off the site. At a charge of +1, with one unpaired electron and 83% of the atoms' spin on one V, it has 6 S at 2.24 to 2.99 Å, where Y had 6 S at 2.65 to 2.79 Å, and lies 0.3 Å off the site. At a charge of 0, with two unpaired electrons and 92% of the atoms' spin on one V, it has 6 S at 2.39 to 2.74 Å, where Y had 6 S at 2.65 to 2.79 Å. At a charge of −1, with three unpaired electrons and 95% of the atoms' spin on one V, it has 6 S at 2.54 to 2.76 Å, where Y had 6 S at 2.65 to 2.79 Å.", "Formation energy, not settled: 0.93 eV with the Fermi level in mid-gap (−0.02 eV at the valence-band top and 0.32 eV at the conduction-band bottom), under the conditions of growth that favour the defect most, with chemical potentials, counted from the elements at 0 K, of −2.68 eV for V and −5.69 eV for Y, in equilibrium with solid SrS from the Materials Project, solid V₃S₄ from the Materials Project and solid V₅S₈ from the Materials Project. Where the energy is below zero, the defect would form until it had moved the Fermi level.", "At a charge of +1 the defect can capture an electron from the conduction-band bottom, which frees 1.50 eV. Its luminescence isn't settled, since its levels aren't, so these numbers are only for information. The atoms then move, by 4.1 amu^½ Å in mass-weighted distance, and give 0.74 eV to phonons, so the emission peaks at 0.76 eV. Of that relaxation, 0.21 eV is the correction for the cell's size, mostly for the ions' polarisation beyond it. The motion and its forces are only those within the cell. By the forces that set off that motion, the phonons' mean energy is 34 meV, and so the Huang–Rhys factor is 22. That makes the band 0.37 eV wide at half its height in the cold, and 0.49 eV at 300 K. The two states' parabolas cross 0.20 eV up, which is the classical barrier to capture without light. Any error in HSE06's gap passes into these energies.", "At a charge of 0 at least one starting structure didn't settle, or rearranged the whole cell, and is left out. Where V has a partly filled d or f shell, its levels are less sure, since r²SCAN misplaces such a shell. That near the valence-band top, and at so high a charge, (+2/+1) may not lie in the gap at all, given the error of the correction for the cell's size.", "The remaining notes are on the crystal's structure and ground state.", "The crystal lies 15 meV per atom above another structure of this formula, one from the Materials Project in space group Pnma."]}, "run_times": {"this_property": ["Our DFT code, r²SCAN single point, 2 runs (14 atoms): 8 s (24 k-points) and 19 s (180 k-points) on 4 vCPUs (AMD EPYC).", "Our DFT code, r²SCAN single point with band energies (14 atoms, 24 k-points, bands at 82 k-points): 12 s on 16 vCPUs (AMD EPYC).", "Our DFT code, r²SCAN single point with band energies, 3 runs (14 atoms): from 11 s (24 k-points, bands at 10 k-points) to 17 s (96 k-points, bands at 4 k-points) on 4 vCPUs (AMD EPYC), summing to 42 s.", "Our DFT code, HSE06 single point with band energies (14 atoms, 24 k-points, bands at 1 k-point): 65 s on 16 vCPUs (AMD EPYC).", "Our DFT code, r²SCAN DFPT Γ-point phonons, permittivity and Born charges with their ground state (14 atoms, 48 k-points, further k-points of its own for the field's response): 69 s on 16 vCPUs (AMD EPYC).", "Our DFT code, r²SCAN DFPT Γ-point phonons with their ground state (14 atoms, 192 k-points): 68 s on 16 vCPUs (AMD EPYC).", "pydefect, finite-size charge corrections, 25 runs: 2 to 4 s each on 4 vCPUs, summing to 59 s.", "Its runs, timed or not, include those on the perfect crystal, and any on an element, but not those behind its hull of competing phases."]}}